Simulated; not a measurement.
{"formula": "C15H13Cl2NOS", "space_group": "P-1", "property": "band gap", "method": {"name": "HSE06, without phonons or spin–orbit coupling, but for the values that name the coupling", "program": "dft", "known_error": ""}, "notes": ["HSE06's band edges were sought on its k-mesh, at points where the ground state's bands lie at or near their edges, and where its own levels pointed to a narrower gap. So a place that symmetry doesn't fix is usually taken from those bands, and is only rough.", "Coordinates of k are in the reciprocal axes of the conventional cell."], "structure": {"cell": {"a": 7.19, "b": 7.838, "c": 13.039, "alpha": 90.97, "beta": 78.8, "gamma": 73.45}, "sites": [["C", "2i", 0.0194, 0.277, 0.4426], ["C", "2i", 0.0675, 0.1313, 0.6093], ["C", "2i", 0.099, 0.365, 0.3655], ["C", "2i", 0.142, 0.2204, 0.517], ["C", "2i", 0.1365, 0.9741, 0.7648], ["C", "2i", 0.159, 0.8287, 0.929], ["C", "2i", 0.2011, 0.0477, 0.6765], ["C", "2i", 0.2318, 0.3474, 0.9398], ["C", "2i", 0.2495, 0.8992, 0.8411], ["C", "2i", 0.2561, 0.7605, 0.0073], ["C", "2i", 0.3142, 0.27, 0.4909], ["C", "2i", 0.4547, 0.6325, 0.1715], ["C", "2i", 0.447, 0.8997, 0.8368], ["C", "2i", 0.4561, 0.7559, 1.0006], ["C", "2i", 0.4526, 0.1695, 0.0867], ["H", "2i", -0.0181, 0.9748, 0.7808], ["H", "2i", 0.0057, 0.8311, 0.9355], ["H", "2i", 0.1217, 0.7492, 0.5518], ["H", "2i", 0.1614, 0.3834, 1.0223], ["H", "2i", 0.1792, 0.7085, 0.0735], ["H", "2i", 0.173, 0.4606, 0.8963], ["H", "2i", 0.193, 0.2314, 0.9127], ["H", "2i", 0.3034, 0.1615, 0.092], ["H", "2i", 0.354, 0.0476, 0.6554], ["H", "2i", 0.3251, 0.7409, 0.2101], ["H", "2i", 0.4076, 0.5144, 0.1574], ["H", "2i", 0.4436, 0.3996, 0.775], ["H", "2i", 0.478, 0.0413, 0.227], ["O", "2i", 0.1087, 0.8664, 0.374], ["N", "2i", 0.4437, 0.316, 0.925], ["S", "2i", 0.3257, 0.3842, 0.3797], ["Cl", "2i", 0.0036, 0.5448, 0.7366], ["Cl", "2i", 0.489, 0.759, 0.4488]], "relaxed_in": "r²SCAN+rVV10", "starting_structure": "a measured one from the Crystallography Open Database"}, "values": {"band_gap_eV": 2.35, "gap_type": "indirect", "valence_top_at": "zone-boundary point k = (0.5, 0.5, 0.5)", "conduction_bottom_at": "zone-boundary point k = (0.5, 0, 0.5)", "least_direct_gap_eV": 2.42, "least_direct_gap_at": "near k = (0.35, −0.03, 0.29)", "band_gap_with_spin_orbit_eV": 2.35}, "ground_state": {"method": "r²SCAN+rVV10", "program": "dft", "energy_above_hull_meV_per_atom": 274, "band_gap_eV": 1.78, "magnetic_order": "none"}, "notes_on_the_results": {"notes": ["Spin–orbit coupling doesn't change the gap in r²SCAN on this structure, and so is taken not to change HSE06's.", "The remaining notes are on the crystal's structure and ground state.", "Its volume ends 8% smaller than in the measured structure from which it began. The calculation leaves out thermal and zero-point expansion."]}, "run_times": {"this_property": ["HSE06 single point with band energies (66 atoms, 18 k-points, bands at 8 k-points): 2.0 min on 32 vCPUs (Intel Xeon).", "r²SCAN single point, 2 runs (66 atoms): 10 s (18 k-points) and 17 s (72 k-points) on 16 vCPUs (AMD EPYC).", "r²SCAN single point with band energies, 3 runs (66 atoms, 18 k-points): from 20 s (bands at 66 k-points) to 27 s (bands at 83 k-points) on 16 vCPUs (AMD EPYC), summing to 68 s.", "r²SCAN+SOC single point with band energies (66 atoms, 18 k-points, with a search for the band edges over many further k-points): 35 s on 16 vCPUs (AMD EPYC).", "Together these used 99 vCPU-minutes.", "Of these, the runs added for a study of the band edges with spin–orbit coupling (methods run: r²SCAN, r²SCAN+SOC) used 35 vCPU-minutes.", "A calculation may also rest on runs that weren't added for it."]}}